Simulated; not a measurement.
{"material": "YRh on GaSb(110)", "family": "metallic compounds on III–V and II–VI semiconductors", "design": {"semiconductor": "GaSb", "face": "(110)", "contact": "YRh"}, "name": "YRh on GaSb(110)", "semiconductor": "GaSb", "semiconductor_face": "(110)", "contact": "YRh", "contact_structure": "relaxed from COD 2310893", "contact_space_group": "Pm-3m", "spin": "none, so any magnetic order is left out", "terminating_element": null, "segregated_element": null, "method": "Periodic cells of alternating semiconductor and contact, each with two interfaces and its own orientation of the contact, which takes the strain. The learned potential PET-MAD chose each cell's endings and arrangement. Our DFT code then relaxed all but the semiconductor's middle in r²SCAN (PAW, 480 eV). A barrier joins r²SCAN's Fermi level to the bulk's HSE06 band edges through the electrostatic potential in that middle, with spin–orbit coupling in the valence edge. It and the interface energy are means of the cell's two interfaces. The interface energy is against the bulk semiconductor and the strained contact, whose strain energy is the learned potential's, at the chemical potentials given, which are in the middle of any range that is left free, and against the pure element for any added atoms. That with no reservoir has each cell at the potentials that favour it least, of those that the two crystals allow. A relaxation has settled once its forces are under 0.12 eV/Å and the next step promises under 0.03 eV, or once they are under 0.35 eV/Å and two steps have gained under 0.03 eV.", "check_against_measurements": {"summary": "This method failed its comparison with measurements on such contacts. Against 47 published barriers of cleanly laid contacts on III–V crystals, nearly all pure metals and two on an antimony-covered face, it was 0.30 eV off (root mean square), and 0.19 eV too low on average. The difference between two contacts on one crystal was 0.22 eV off, which is worse than the 0.17 eV of predicting none, though the difference between two semiconductors under one metal did beat that. These compounds, the ordered alloys and interface energies are unchecked. So these values are this method's, and aren't known to be a real contact's.", "properties": {}}, "notes": ["every interface is clean and at 0 K; the search lets the outer 3 to 4 Å of each crystal mix, which for a reactive metal can take up most or all of the contact, as that may be only 11 Å thick", "the search is short and can miss the lowest arrangement, and the barriers have no image lowering or band bending", "the k-mesh is shifted to leave out the zone's centre, so states at a band's very edge aren't sampled; a negative barrier means that the Fermi level lies in the band, and its size is rough", "VASP supplied the band edges' small steps from the k-mesh to the true extrema, and the spin–orbit shift"], "caution": "Some of these results are doubtful; see the notes after them.", "electron_barrier_eV": 0.19, "hole_barrier_eV": 0.35, "hse06_band_gap_eV": 0.54, "interface_energy_J_per_m2": -0.34, "interface_energy_with_no_reservoir_J_per_m2": 0.22, "values_are": "means over the cells", "cells_without_a_result": 0, "barrier_standard_error_eV": 0.1, "barrier_standard_error_is": "from the 0.14 eV by which such a contact's cells usually scatter", "chemical_potentials_against_the_elements_eV": {"Ga": -0.23, "Sb": -0.23, "Y": -0.89, "Rh": -0.89}, "cells": [{"contact_face": "(210)", "contact_strains_percent": [3.6, -1.7], "area_angstrom2": 79.8, "formula": "Ga39Rh24Sb40Y30", "electron_barrier_eV": 0.21, "hole_barrier_eV": 0.33, "interface_energy_J_per_m2": -0.38, "rough_electron_barriers_at_the_semiconductors_upper_and_lower_faces_from_the_field_in_its_middle_eV": [0.13, 0.28], "k_mesh": [4, 4, 1], "largest_force_eV_per_angstrom": 0.035, "relaxation_settled": true, "thickest_mixed_layer_angstrom": 5.2, "contact_atoms": 54, "contact_atoms_over_3.6_angstrom_from_the_semiconductors": 18, "structure_from_the_learned_potential": {"lattice_angstrom": [[4.336, 6.132, 0.0], [-8.672, 6.132, 0.0], [1.191, 0.686, 42.232]], "species": ["Y", "Y", "Y", "Rh", "Rh", "Rh", "Y", "Y", "Y", "Rh", "Rh", "Ga", "Ga", "Ga", "Rh", "Sb", "Sb", "Y", "Sb", "Y", "Y", "Y", "Y", "Ga", "Sb", "Ga", "Sb", "Sb", "Ga", "Sb", "Sb", "Ga", "Ga", "Ga", "Sb", "Sb", "Sb", "Sb", "Ga", "Ga", "Ga", "Sb", "Sb", "Sb", "Ga", "Ga", "Ga", "Sb", "Sb", "Sb", "Ga", "Ga", "Ga", "Sb", "Sb", "Sb", "Ga", "Ga", "Ga", "Sb", "Sb", "Sb", "Ga", "Ga", "Ga", "Sb", "Sb", "Sb", "Ga", "Ga", "Ga", "Sb", "Sb", "Ga", "Sb", "Ga", "Ga", "Ga", "Ga", "Sb", "Ga", "Sb", "Sb", "Sb", "Sb", "Sb", "Ga", "Ga", "Y", "Y", "Ga", "Ga", "Y", "Rh", "Y", "Rh", "Sb", "Rh", "Sb", "Sb", "Y", "Ga", "Ga", "Y", "Y", "Sb", "Rh", "Rh", "Rh", "Y", "Y", "Y", "Rh", "Rh", "Rh", "Y", "Y", "Y", "Rh", "Rh", "Rh", "Y", "Y", "Y", "Rh", "Rh", "Rh", "Y", "Y", "Y", "Rh", "Rh", "Rh"], "cartesian_positions_angstrom": [[-4.061, 9.651, -17.129], [-1.134, 7.742, -17.056], [1.856, 5.721, -16.668], [-8.292, 6.399, -16.498], [-2.822, 2.525, -16.301], [-5.588, 4.504, -16.298], [-2.851, 5.289, -15.534], [-0.085, 2.957, -15.376], [-5.79, 7.212, -15.353], [-0.268, 6.367, -14.701], [-2.747, 8.374, -14.687], [-3.202, 10.821, -14.663], [-0.349, 9.184, -14.41], [1.843, 7.728, -13.977], [-0.331, 0.278, -13.776], [1.64, 4.903, -13.522], [-3.445, 6.564, -12.801], [-4.648, 9.293, -12.473], [1.22, 1.834, -12.303], [-1.926, 3.921, -12.245], [-6.032, 5.099, -12.138], [-0.598, 7.417, -12.1], [2.932, 6.528, -11.228], [-2.055, 8.929, -10.012], [0.037, 5.071, -9.965], [1.996, 3.207, -9.941], [-4.227, 4.534, -9.751], [-4.124, 10.62, -9.687], [-2.202, 2.822, -9.706], [-6.504, 7.754, -7.708], [-2.188, 7.708, -7.621], [-4.334, 6.154, -7.613], [-0.091, 6.126, -7.57], [-8.604, 6.15, -7.548], [2.166, 7.566, -7.494], [-4.336, 4.599, -5.42], [-4.336, 10.731, -5.42], [0.0, 4.599, -5.42], [-2.168, 9.198, -5.42], [-6.504, 9.198, -5.42], [-2.168, 3.066, -5.42], [-2.168, 7.665, -3.252], [-6.504, 7.665, -3.252], [-2.168, 1.533, -3.252], [-4.336, 6.132, -3.252], [-4.336, 12.264, -3.252], [0.0, 6.132, -3.252], [-4.336, 4.599, -1.084], [-4.336, 10.731, -1.084], [0.0, 4.599, -1.084], [-2.168, 9.198, -1.084], [-6.504, 9.198, -1.084], [-2.168, 3.066, -1.084], [-2.168, 7.665, 1.084], [-6.504, 7.665, 1.084], [-2.168, 1.533, 1.084], [-4.336, 6.132, 1.084], [4.336, 6.132, 1.084], [0.0, 6.132, 1.084], [-4.336, 4.599, 3.252], [-4.336, 10.731, 3.252], [0.0, 4.599, 3.252], [-2.168, 9.198, 3.252], [-6.504, 9.198, 3.252], [-2.168, 3.066, 3.252], [-2.168, 7.665, 5.42], [-6.504, 7.665, 5.42], [-2.168, 1.533, 5.42], [-4.336, 6.132, 5.42], [4.336, 6.132, 5.42], [0.0, 6.132, 5.42], [-4.337, 4.572, 7.541], [-0.023, 4.58, 7.559], [-6.506, 9.216, 7.579], [-4.332, 10.715, 7.584], [-2.18, 3.044, 7.61], [-2.174, 9.175, 7.654], [-4.227, 6.153, 9.623], [-0.123, 6.134, 9.673], [-6.484, 7.643, 9.708], [-4.31, 12.191, 9.78], [2.153, 7.572, 9.764], [-2.179, 7.814, 9.985], [-4.361, 4.632, 11.749], [-0.079, 4.634, 11.872], [-4.295, 10.834, 12.05], [1.858, 2.78, 12.03], [-1.903, 2.605, 12.158], [-4.095, 7.678, 12.775], [-0.335, 7.66, 12.819], [-6.36, 5.587, 13.454], [-0.194, 0.912, 13.677], [-2.432, 4.689, 14.126], [-6.682, 7.949, 14.283], [2.148, 4.815, 14.277], [1.881, 7.824, 14.478], [-1.003, 9.727, 15.012], [-2.394, 7.395, 15.009], [-4.451, 9.003, 15.637], [-0.174, 6.0, 15.862], [-0.373, 2.571, 16.171], [-3.926, 6.032, 16.406], [-6.389, 7.41, 16.615], [0.452, 8.601, 17.492], [-2.656, 10.674, 17.552], [2.985, 6.324, 17.959], [-7.55, 7.185, 18.676], [-4.407, 5.099, 18.607], [-1.41, 2.923, 18.738], [-1.612, 5.91, 18.855], [1.298, 3.924, 19.122], [-4.504, 7.98, 18.992], [-1.757, 8.819, 19.782], [-4.627, 10.818, 19.949], [1.057, 6.783, 19.962], [-6.299, 5.538, 20.717], [-0.536, 1.417, 20.868], [-3.378, 3.484, 20.715], [-3.483, 6.368, 21.3], [-6.405, 8.434, 21.339], [-0.604, 4.364, 21.352], [-3.684, 9.163, 22.099], [2.105, 5.112, 22.313], [-0.803, 7.148, 22.112], [-5.286, 3.887, 22.938], [-8.18, 5.915, 23.02], [-2.371, 1.834, 23.082], [-5.376, 6.778, 23.648], [0.37, 2.68, 23.738], [-2.497, 4.757, 23.647], [-2.713, 7.545, 24.504], [-5.605, 9.58, 24.552], [0.263, 5.494, 24.564]]}, "structure_relaxed_in_r2scan": {"lattice_angstrom": [[4.336, 6.132, 0.0], [-8.672, 6.132, 0.0], [1.222, 0.684, 42.279]], "species": ["Y", "Y", "Y", "Rh", "Rh", "Rh", "Y", "Y", "Y", "Rh", "Rh", "Ga", "Ga", "Ga", "Rh", "Sb", "Sb", "Y", "Sb", "Y", "Y", "Y", "Y", "Ga", "Sb", "Ga", "Sb", "Sb", "Ga", "Sb", "Sb", "Ga", "Ga", "Ga", "Sb", "Sb", "Sb", "Sb", "Ga", "Ga", "Ga", "Sb", "Sb", "Sb", "Ga", "Ga", "Ga", "Sb", "Sb", "Sb", "Ga", "Ga", "Ga", "Sb", "Sb", "Sb", "Ga", "Ga", "Ga", "Sb", "Sb", "Sb", "Ga", "Ga", "Ga", "Sb", "Sb", "Sb", "Ga", "Ga", "Ga", "Sb", "Sb", "Ga", "Sb", "Ga", "Ga", "Ga", "Ga", "Sb", "Ga", "Sb", "Sb", "Sb", "Sb", "Sb", "Ga", "Ga", "Y", "Y", "Ga", "Ga", "Y", "Rh", "Y", "Rh", "Sb", "Rh", "Sb", "Sb", "Y", "Ga", "Ga", "Y", "Y", "Sb", "Rh", "Rh", "Rh", "Y", "Y", "Y", "Rh", "Rh", "Rh", "Y", "Y", "Y", "Rh", "Rh", "Rh", "Y", "Y", "Y", "Rh", "Rh", "Rh", "Y", "Y", "Y", "Rh", "Rh", "Rh"], "cartesian_positions_angstrom": [[-4.085, 9.624, -17.135], [-1.144, 7.744, -17.071], [1.847, 5.687, -16.698], [-8.316, 6.414, -16.523], [-2.804, 2.491, -16.296], [-5.64, 4.529, -16.24], [-2.859, 5.266, -15.565], [-0.074, 2.98, -15.362], [-5.805, 7.204, -15.318], [-0.266, 6.421, -14.699], [-2.729, 8.47, -14.718], [-3.34, 10.884, -14.683], [-0.311, 9.14, -14.424], [1.876, 7.752, -13.946], [-0.228, 0.477, -13.732], [1.71, 4.981, -13.545], [-3.445, 6.659, -12.896], [-4.681, 9.348, -12.462], [1.448, 1.598, -12.05], [-2.077, 3.973, -12.27], [-5.91, 4.91, -12.288], [-0.583, 7.338, -12.107], [2.962, 6.58, -11.202], [-2.042, 8.921, -9.992], [-0.015, 5.008, -9.951], [1.969, 3.183, -9.846], [-4.26, 4.561, -9.743], [-4.159, 10.574, -9.684], [-2.194, 2.881, -9.694], [-6.512, 7.717, -7.663], [-2.172, 7.713, -7.61], [-4.318, 6.152, -7.616], [-0.073, 6.134, -7.565], [-8.62, 6.124, -7.562], [2.17, 7.583, -7.502], [-4.336, 4.599, -5.42], [-4.336, 10.731, -5.42], [0.0, 4.599, -5.42], [-2.168, 9.198, -5.42], [-6.504, 9.198, -5.42], [-2.168, 3.066, -5.42], [-2.168, 7.665, -3.252], [-6.504, 7.665, -3.252], [-2.168, 1.533, -3.252], [-4.336, 6.132, -3.252], [-4.336, 12.264, -3.252], [0.0, 6.132, -3.252], [-4.336, 4.599, -1.084], [-4.336, 10.731, -1.084], [0.0, 4.599, -1.084], [-2.168, 9.198, -1.084], [-6.504, 9.198, -1.084], [-2.168, 3.066, -1.084], [-2.168, 7.665, 1.084], [-6.504, 7.665, 1.084], [-2.168, 1.533, 1.084], [-4.336, 6.132, 1.084], [4.336, 6.132, 1.084], [0.0, 6.132, 1.084], [-4.336, 4.599, 3.252], [-4.336, 10.731, 3.252], [0.0, 4.599, 3.252], [-2.168, 9.198, 3.252], [-6.504, 9.198, 3.252], [-2.168, 3.066, 3.252], [-2.168, 7.665, 5.42], [-6.504, 7.665, 5.42], [-2.168, 1.533, 5.42], [-4.336, 6.132, 5.42], [4.336, 6.132, 5.42], [0.0, 6.132, 5.42], [-4.333, 4.582, 7.536], [-0.018, 4.57, 7.548], [-6.495, 9.206, 7.579], [-4.322, 10.718, 7.584], [-2.184, 3.038, 7.606], [-2.163, 9.172, 7.645], [-4.239, 6.153, 9.62], [-0.122, 6.115, 9.66], [-6.484, 7.649, 9.716], [-4.309, 12.18, 9.8], [2.153, 7.565, 9.746], [-2.184, 7.805, 9.947], [-4.349, 4.638, 11.756], [-0.081, 4.617, 11.86], [-4.294, 10.797, 12.066], [1.865, 2.792, 12.036], [-1.96, 2.648, 12.101], [-4.112, 7.667, 12.736], [-0.368, 7.681, 12.718], [-6.381, 5.606, 13.462], [-0.207, 0.928, 13.687], [-2.424, 4.687, 14.132], [-6.707, 7.959, 14.28], [2.162, 4.772, 14.308], [1.889, 7.837, 14.413], [-1.005, 9.66, 14.948], [-2.418, 7.36, 15.008], [-4.415, 8.988, 15.617], [-0.168, 6.075, 15.786], [-0.456, 2.579, 16.19], [-3.96, 6.042, 16.452], [-6.443, 7.615, 16.663], [0.374, 8.629, 17.532], [-2.644, 10.755, 17.495], [3.005, 6.279, 17.952], [-7.54, 7.138, 18.72], [-4.425, 5.093, 18.637], [-1.432, 2.887, 18.736], [-1.591, 5.897, 18.834], [1.303, 3.881, 19.125], [-4.466, 7.985, 18.991], [-1.743, 8.815, 19.793], [-4.658, 10.83, 19.972], [1.108, 6.719, 19.932], [-6.276, 5.52, 20.747], [-0.533, 1.403, 20.867], [-3.353, 3.482, 20.734], [-3.479, 6.346, 21.331], [-6.38, 8.411, 21.365], [-0.6, 4.351, 21.379], [-3.661, 9.142, 22.117], [2.117, 5.1, 22.326], [-0.793, 7.134, 22.109], [-5.261, 3.865, 22.968], [-8.165, 5.902, 23.034], [-2.356, 1.818, 23.109], [-5.355, 6.762, 23.696], [0.379, 2.672, 23.751], [-2.477, 4.746, 23.68], [-2.675, 7.532, 24.504], [-5.592, 9.588, 24.566], [0.266, 5.503, 24.557]]}}, {"contact_face": "(110)", "contact_strains_percent": [3.6, 3.6], "area_angstrom2": 53.2, "formula": "Ga24Rh15Sb23Y19", "electron_barrier_eV": 0.17, "hole_barrier_eV": 0.37, "interface_energy_J_per_m2": -0.31, "depth_of_the_deepest_atom_whose_bonding_differs_from_the_bulks_angstrom": 4.5, "k_mesh": [4, 4, 1], "largest_force_eV_per_angstrom": 0.067, "relaxation_settled": true, "thickest_mixed_layer_angstrom": 3.2, "contact_atoms": 34, "contact_atoms_over_3.6_angstrom_from_the_semiconductors": 12, "structure_from_the_learned_potential": {"lattice_angstrom": [[0.0, 6.132, 0.0], [-8.672, 0.0, 0.0], [2.283, 1.659, 37.683]], "species": ["Rh", "Rh", "Rh", "Y", "Y", "Y", "Ga", "Sb", "Sb", "Rh", "Rh", "Y", "Ga", "Y", "Sb", "Y", "Y", "Ga", "Sb", "Ga", "Ga", "Sb", "Sb", "Ga", "Ga", "Sb", "Sb", "Ga", "Ga", "Sb", "Sb", "Ga", "Ga", "Sb", "Sb", "Ga", "Ga", "Sb", "Sb", "Ga", "Ga", "Sb", "Sb", "Ga", "Ga", "Sb", "Sb", "Ga", "Ga", "Ga", "Sb", "Ga", "Sb", "Ga", "Sb", "Sb", "Y", "Sb", "Y", "Ga", "Y", "Rh", "Ga", "Rh", "Y", "Rh", "Y", "Y", "Rh", "Y", "Y", "Y", "Rh", "Rh", "Rh", "Y", "Y", "Y", "Rh", "Rh", "Rh"], "cartesian_positions_angstrom": [[-0.41, 0.792, -16.383], [-6.14, 2.94, -16.308], [-3.411, 4.993, -16.251], [-6.179, 5.875, -16.265], [-0.165, 3.729, -16.168], [-3.387, 1.97, -16.117], [-1.215, 1.361, -14.107], [-2.06, 4.73, -14.0], [-6.199, 1.656, -13.915], [-8.134, 5.746, -13.915], [-3.726, 0.635, -13.584], [-5.25, 4.539, -13.108], [-2.753, 2.612, -12.378], [-8.392, 3.092, -12.192], [-7.572, 6.13, -11.362], [-1.901, 6.107, -11.235], [-4.956, 1.428, -10.796], [-1.976, 3.002, -9.943], [-4.269, 4.567, -9.826], [-6.752, 3.247, -9.745], [-0.044, 4.56, -9.426], [-2.165, 1.558, -7.645], [-6.502, 1.518, -7.632], [-0.02, 6.115, -7.594], [-4.331, 6.11, -7.581], [-4.336, 4.599, -5.42], [0.0, 4.599, -5.42], [-2.168, 3.066, -5.42], [-6.504, 3.066, -5.42], [-2.168, 1.533, -3.252], [-6.504, 1.533, -3.252], [0.0, 0.0, -3.252], [-4.336, 0.0, -3.252], [0.0, 4.599, -1.084], [-4.336, 4.599, -1.084], [-6.504, 3.066, -1.084], [-2.168, 3.066, -1.084], [-6.504, 1.533, 1.084], [-2.168, 1.533, 1.084], [-4.336, 0.0, 1.084], [0.0, 0.0, 1.084], [-4.336, 4.599, 3.252], [0.0, 4.599, 3.252], [-2.168, 3.066, 3.252], [-6.504, 3.066, 3.252], [-2.168, 1.533, 5.42], [-6.504, 1.533, 5.42], [0.0, 0.0, 5.42], [-4.336, 0.0, 5.42], [-1.987, 3.204, 7.395], [-4.352, 4.556, 7.574], [-6.601, 3.037, 7.634], [-8.569, 4.803, 7.752], [-4.604, 0.246, 9.476], [-2.182, 1.583, 9.56], [-6.825, 1.614, 9.88], [-1.87, 4.706, 10.155], [-4.351, 4.925, 11.911], [-7.306, 5.489, 12.006], [-1.106, 1.064, 12.086], [-4.119, 1.863, 12.012], [-7.136, 2.537, 12.348], [-0.782, 3.522, 12.738], [-5.379, 0.409, 14.302], [-2.411, 5.487, 14.325], [-2.425, 2.299, 14.315], [-5.442, 3.494, 14.558], [-8.177, 1.395, 14.626], [-8.128, 4.51, 14.62], [-1.008, 3.447, 16.819], [-6.75, 5.531, 16.909], [-3.87, 1.383, 16.708], [-0.997, 0.316, 16.771], [-6.779, 2.451, 16.869], [-3.832, 4.481, 16.704], [-8.254, 1.414, 19.21], [-5.274, 3.437, 19.078], [-2.422, 5.52, 19.072], [-8.221, 4.47, 19.21], [-5.294, 0.401, 19.141], [-2.429, 2.434, 19.143]]}, "structure_relaxed_in_r2scan": {"lattice_angstrom": [[0.0, 6.132, 0.0], [-8.672, 0.0, 0.0], [2.287, 1.678, 37.649]], "species": ["Rh", "Rh", "Rh", "Y", "Y", "Y", "Ga", "Sb", "Sb", "Rh", "Rh", "Y", "Ga", "Y", "Sb", "Y", "Y", "Ga", "Sb", "Ga", "Ga", "Sb", "Sb", "Ga", "Ga", "Sb", "Sb", "Ga", "Ga", "Sb", "Sb", "Ga", "Ga", "Sb", "Sb", "Ga", "Ga", "Sb", "Sb", "Ga", "Ga", "Sb", "Sb", "Ga", "Ga", "Sb", "Sb", "Ga", "Ga", "Ga", "Sb", "Ga", "Sb", "Ga", "Sb", "Sb", "Y", "Sb", "Y", "Ga", "Y", "Rh", "Ga", "Rh", "Y", "Rh", "Y", "Y", "Rh", "Y", "Y", "Y", "Rh", "Rh", "Rh", "Y", "Y", "Y", "Rh", "Rh", "Rh"], "cartesian_positions_angstrom": [[-0.431, 0.792, -16.38], [-6.16, 2.991, -16.205], [-3.396, 5.017, -16.194], [-6.178, 5.886, -16.285], [-0.174, 3.701, -16.177], [-3.379, 1.929, -16.138], [-1.2, 1.358, -14.085], [-2.012, 4.756, -13.961], [-6.178, 1.609, -13.89], [-8.108, 5.73, -13.957], [-3.715, 0.634, -13.575], [-5.233, 4.512, -13.208], [-2.714, 2.617, -12.417], [-8.355, 3.089, -12.195], [-7.552, 6.076, -11.373], [-1.878, 6.13, -11.191], [-4.931, 1.464, -10.876], [-2.055, 3.044, -9.936], [-4.329, 4.59, -9.858], [-6.763, 3.179, -9.689], [-0.06, 4.511, -9.419], [-2.158, 1.573, -7.65], [-6.508, 1.513, -7.601], [-0.03, 6.104, -7.611], [-4.328, 6.112, -7.596], [-4.336, 4.599, -5.42], [0.0, 4.599, -5.42], [-2.168, 3.066, -5.42], [-6.504, 3.066, -5.42], [-2.168, 1.533, -3.252], [-6.504, 1.533, -3.252], [0.0, 0.0, -3.252], [-4.336, 0.0, -3.252], [0.0, 4.599, -1.084], [-4.336, 4.599, -1.084], [-6.504, 3.066, -1.084], [-2.168, 3.066, -1.084], [-6.504, 1.533, 1.084], [-2.168, 1.533, 1.084], [-4.336, 0.0, 1.084], [0.0, 0.0, 1.084], [-4.336, 4.599, 3.252], [0.0, 4.599, 3.252], [-2.168, 3.066, 3.252], [-6.504, 3.066, 3.252], [-2.168, 1.533, 5.42], [-6.504, 1.533, 5.42], [0.0, 0.0, 5.42], [-4.336, 0.0, 5.42], [-2.026, 3.211, 7.408], [-4.377, 4.569, 7.584], [-6.614, 3.033, 7.65], [-8.594, 4.804, 7.734], [-4.608, 0.275, 9.472], [-2.179, 1.612, 9.587], [-6.886, 1.567, 9.889], [-1.872, 4.743, 10.194], [-4.308, 5.007, 11.948], [-7.318, 5.419, 12.045], [-1.095, 1.032, 12.099], [-4.158, 1.917, 11.988], [-7.175, 2.568, 12.329], [-0.807, 3.513, 12.737], [-5.367, 0.385, 14.322], [-2.379, 5.48, 14.337], [-2.446, 2.309, 14.278], [-5.423, 3.512, 14.564], [-8.171, 1.396, 14.634], [-8.142, 4.481, 14.634], [-0.986, 3.445, 16.828], [-6.731, 5.525, 16.902], [-3.848, 1.368, 16.699], [-0.97, 0.302, 16.791], [-6.74, 2.436, 16.862], [-3.809, 4.466, 16.718], [-8.234, 1.392, 19.18], [-5.254, 3.436, 19.052], [-2.419, 5.515, 19.063], [-8.208, 4.447, 19.18], [-5.272, 0.408, 19.112], [-2.398, 2.422, 19.109]]}}], "notes_on_the_results": {"notes": ["at electron barriers under 0.20 eV the Fermi level is inside r²SCAN's own conduction band, whose electrons may hold the barrier up", "in all of its cells the two crystals have mixed, so the interface isn't abrupt: the barrier there is that of the mixed layer found, and not of the contact's own crystal and face, and the interface energy includes the heat of that reaction, as far as this thin cell and short search let it go", "the search could add or remove atoms at the chemical potentials given, as if from a reservoir, and the interface energy includes what that gained; had the two crystals been their only source, with pure elements left over, the same cells would give 0.22 J/m², or less if those elements reacted in turn", "the calculated gap is 0.2 to 0.4 eV narrower than the measured one"]}, "run_times": ["structure search with the learned potential PET-MAD, 4 runs (81 to 191 atoms): 555 to 1,076 s each on 16 vCPUs (AMD EPYC).", "r²SCAN relaxation in our DFT code, 2 runs (81 to 133 atoms): 53 to 234 s each on 16 vCPUs (AMD EPYC).", "r²SCAN single point in our DFT code (133 atoms): 497 s on 60 vCPUs (AMD EPYC).", "r²SCAN single point in our DFT code (81 atoms): 80 s on 16 vCPUs (AMD EPYC)."]}